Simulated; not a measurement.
{"title": "On LaF₃(0001), Si(CH₃)₄ hands one CH₃ to one La atom, and leaves with one of the surface's halogen atoms", "sort": "barrier of a ligand exchange", "process": "A model of a step in thermal atomic layer etching. Materials and reagents are varied systematically, so this pair needn't be a known or workable etch.", "equation": "F* + Si(CH₃)₄ → CH₃* + SiF(CH₃)₃", "notation": "A star marks what is bound to the surface. Each gas is the one written molecule, though some would condense or form dimers, as those of Al and Ga do strongly.", "surface": "LaF₃(0001). The reacting atom is one of the top La atoms, chosen for its low coordination. It starts with 9 F as neighbours, of which no F is terminal. Only paths that hand the ligand to that atom were searched.", "series": [{"series": "On fluorides and fluorinated surfaces, Si(CH₃)₄ hands one CH₃ to a metal atom, and leaves with one of the surface's halogen atoms", "what_changes": "the surface", "here": "LaF₃(0001)"}, {"series": "On LaF₃(0001), a reagent hands one CH₃ to one La atom, and leaves with one of the surface's halogen atoms", "what_changes": "the reagent", "here": "Si(CH₃)₄"}, {"series": "On LaF₃(0001), Si(CH₃)₃L hands one L to one La atom, and leaves with one of the surface's halogen atoms", "what_changes": "the ligand L", "here": "CH₃"}, {"series": "On LaF₃(0001), SiL₄ hands one L to one La atom, and leaves with one of the surface's halogen atoms", "what_changes": "the ligand L", "here": "CH₃"}], "method": {"slab": "The slab was cut from the crystal, at r²SCAN+rVV10's lattice, as a stoichiometric and nonpolar one whose ending the learned potential PET-MAD chose. Both its sides were relaxed in r²SCAN+rVV10 before its lowest atoms were held. For this record DFT relaxed all but the 24 held atoms of the slab's 108 (La₂₇F₈₁), in a periodic cell of 12.39 by 12.39 Å at 60° (1.33 nm²) that is 27.5 Å high.", "dft": "Plane-wave PAW DFT, with a cutoff of 570 eV (around which the plane waves fade out), the Γ point alone, Gaussian smearing of 0.02 eV and a dipole correction. Each gas is one molecule in a box, at the same cutoff. Structures were converged on r²SCAN+rVV10's own forces, to 0.03 eV/Å unless a doubt says otherwise, by our optimiser, in which a learned potential only chooses the next point. Each energy is then a single point with a search for lower electronic states, magnetic ones included. The values in HSE06-D3(BJ), rev-vdW-DF2, RPBE and ωB97M-V are such single points on r²SCAN+rVV10's structures, and not those methods' own minima or saddles. RPBE has no dispersion term, so can put a state that dispersion binds, as it does a large adsorbed molecule, far too high.", "search": "Paths were searched with the potential PET-MAD (PET-MAD-S 1.6, learned from r²SCAN without spin), with D3(BJ) added. From 64 choices of reacting atoms it relaxed 193 poses with the bonds half made, tried to climb from 25 of them to saddles, and drove the bonds from 20 other starts, and found 32 paths, repeats included. The choices were of these sorts: Si goes to a bridging F of the same La atom; Si goes to a bridging F that isn't bonded to that La atom. 3 of the lowest paths were then tried in DFT. The record gives one that runs downhill from the gas if there is one, and otherwise the lowest, preferring those without side reactions. Each saddle has a negative curvature in DFT, and was followed down on both sides. A lower path, or another reaction altogether, may exist. Any barrier between the gas and the path's start wasn't searched for in DFT. Where a path's products lie above its saddle, it was ranked mostly by their energy in the potential. The potential also searched for deeper bound states, from about 30 starts in which the ligand had already passed. By the potential, none was deep enough for its rise to the products to exceed the path's largest.", "zero_point_terms": "They are harmonic, from the vibrations of 20 atoms at and around the reacting bonds, with all the others held.", "warnings": "The optimiser's points go through the program's interface for dynamics, which can warn of a trajectory's energy whenever the search jumps to an unrelated structure. A real change of electronic state at a given structure shows against its single point, and is then listed as a doubt."}, "known_errors": ["This sort missed our check against the temperatures at which chlorosilanes begin to exchange Cl for F on fluoride powders, which tests only an order. Over 14 cases, the path's highest point over the free reagent in r²SCAN+rVV10 put 16 of 22 like pairs (73%) in the measured order, where the mark was 75% and chance gives 50%. No other reagent or sort of surface was tested. Si(CH₃)₄, which doesn't react, lay above SiCl₄ on 5 of the 5 fluorides that have both values, where the mark was 5 of 6. No single step's measured barrier was found.", "A search with twice the effort and another seed led DFT to a highest saddle or a product over 0.1 eV lower in 8 of 28 repeated cases (by up to 1.19 eV), and to another sort of outcome in 3. On bare oxides alone, it found a lower one in 4 of 7. A finer k-mesh changed 14 cases' energies by 0.003 eV on average (0.4% of their mean size), and by at most 0.01.", "Molecules and crystals passed our check of the changes between like cases, against measured or tabulated enthalpies, which include the vibrations that these energies lack. r²SCAN+rVV10's mean errors, with their shares of the enthalpies' mean size, were 0.17 eV (5%) for 19 sublimations of halides, 0.10 eV (9%) for 13 gaseous dimers and adducts, 0.31 eV (33%) for 9 gas reactions that each exchange two to four F for Cl (half of it from InF₃ alone) and 0.33 eV (35%) for 4 reactions that form gaseous acetylacetonates. In the first two groups its values mostly lie above the enthalpies. On r²SCAN+rVV10's structures the four shares were 4, 8, 50 and 52% in HSE06-D3(BJ); 11, 10, 39 and 46% in rev-vdW-DF2; 43, 42, 41 and 53% in RPBE; 4, 5, 35 and 24% in ωB97M-V.", "Energies are electronic ones, extrapolated to no smearing, with no zero-point, thermal or entropy terms and no spin–orbit coupling. They hold for this slab and coverage, and the slab's size wasn't varied for this case."], "doubts": ["Some of these results are doubtful; see the notes after them."], "reacting_bonds": {"site_and_mechanism": "Si goes to a bridging F of the same La atom", "bonds_to_form": ["C122–La27", "Si109–F98"], "bonds_to_break": ["Si109–C122"], "bonds_free_to_break_or_stay": ["F98–La27"]}, "outcome": "One saddle was found on the path.", "values": [{"quantity": "barrier", "definition": "The energy of the saddle less that of the adsorbed complex. The path itself starts 0.13 eV above the latter, and no barrier between those two was calculated.", "eV": {"r²SCAN+rVV10": 2.11, "HSE06-D3(BJ)": 2.13, "rev-vdW-DF2": 2.13, "RPBE": 2.39, "ωB97M-V": 2.13}, "agreement": "The slab's 4 methods with dispersion span 0.02 eV, or 1% of r²SCAN+rVV10's value.", "zero_point_term_to_add_eV": {"r²SCAN+rVV10": -0.03}}, {"quantity": "saddle's energy from the gas", "definition": "The energy of the saddle less that of the reactants apart. It's negative where the saddle lies below the gas's level.", "eV": {"r²SCAN+rVV10": 1.58, "HSE06-D3(BJ)": 1.53, "rev-vdW-DF2": 1.76, "RPBE": 2.98, "ωB97M-V": 1.58}, "agreement": "The slab's 4 methods with dispersion agree on the sign, and span 0.23 eV, or 15% of r²SCAN+rVV10's value. RPBE, without dispersion, has the same sign as r²SCAN+rVV10.", "zero_point_term_to_add_eV": {"r²SCAN+rVV10": 0.02}}, {"quantity": "reverse barrier", "definition": "The energy of the saddle less that of the path's end.", "eV": {"r²SCAN+rVV10": 0.27, "HSE06-D3(BJ)": 0.35, "rev-vdW-DF2": 0.33, "RPBE": 0.64, "ωB97M-V": 0.28}, "agreement": "The slab's 4 methods with dispersion span 0.08 eV, or 30% of r²SCAN+rVV10's value.", "zero_point_term_to_add_eV": {"r²SCAN+rVV10": 0.03}}, {"quantity": "largest rise", "definition": "Each method's own largest rise from one state to a later one, between the reactants and the products, among the states that it calculated. In r²SCAN+rVV10 it's from the adsorbed complex to the saddle.", "eV": {"r²SCAN+rVV10": 2.11, "HSE06-D3(BJ)": 2.13, "rev-vdW-DF2": 2.13, "RPBE": 2.98, "ωB97M-V": 2.13}, "agreement": "The slab's 4 methods with dispersion span 0.02 eV, or 1% of r²SCAN+rVV10's value.", "zero_point_term_to_add_eV": {"r²SCAN+rVV10": -0.03}}, {"quantity": "adsorption energy", "definition": "The energy of the adsorbed complex less that of the reactants apart. It's negative where the gas binds, before it reacts. Only places near the reacting sites were searched.", "eV": {"r²SCAN+rVV10": -0.53, "HSE06-D3(BJ)": -0.6, "rev-vdW-DF2": -0.37, "RPBE": 0.59, "ωB97M-V": -0.55}, "agreement": "The slab's 4 methods with dispersion agree on the sign, and span 0.23 eV, or 43% of r²SCAN+rVV10's value. RPBE, without dispersion, has the opposite sign to r²SCAN+rVV10.", "zero_point_term_to_add_eV": {"r²SCAN+rVV10": 0.05}}, {"quantity": "reaction energy", "definition": "The energy of the products apart less that of the reactants apart. It's negative where the step releases energy. The surface after was relaxed from this path's end, and may not be in its lowest form.", "eV": {"r²SCAN+rVV10": 1.35, "HSE06-D3(BJ)": 1.33, "rev-vdW-DF2": 1.38, "RPBE": 1.51, "ωB97M-V": 1.35}, "agreement": "The slab's 4 methods with dispersion agree on the sign, and span 0.05 eV, or 4% of r²SCAN+rVV10's value. RPBE, without dispersion, has the same sign as r²SCAN+rVV10.", "zero_point_term_to_add_eV": {"r²SCAN+rVV10": -0.04}}, {"quantity": "reaction energy before anything leaves", "definition": "The energy of the path's end less that of the reactants apart.", "eV": {"r²SCAN+rVV10": 1.31, "HSE06-D3(BJ)": 1.17, "rev-vdW-DF2": 1.42, "RPBE": 2.34, "ωB97M-V": 1.3}, "agreement": "The slab's 4 methods with dispersion agree on the sign, and span 0.25 eV, or 19% of r²SCAN+rVV10's value. RPBE, without dispersion, has the same sign as r²SCAN+rVV10.", "zero_point_term_to_add_eV": {"r²SCAN+rVV10": 0.0}}, {"quantity": "desorption energy of what leaves", "definition": "The energy of the products apart less that of the path's end. It includes the surface's relaxation afterwards, and no barrier to it was searched for.", "eV": {"r²SCAN+rVV10": 0.04, "HSE06-D3(BJ)": 0.16, "rev-vdW-DF2": -0.05, "RPBE": -0.83, "ωB97M-V": 0.05}, "agreement": "The slab's 4 methods with dispersion disagree on the sign, and span 0.21 eV. RPBE, without dispersion, has the opposite sign to r²SCAN+rVV10.", "zero_point_term_to_add_eV": {"r²SCAN+rVV10": -0.04}}], "rate_constants": {"about": "log₁₀ of rates in s⁻¹ over one saddle at one site, by harmonic transition-state theory. Each takes its method's energies, and r²SCAN+rVV10's quantum vibrations of the atoms that the zero-point terms cover, with those under 50 cm⁻¹ raised to that. The spread is that of the methods with dispersion. It isn't the whole error, since tunnelling, other paths, anharmonic motion and the other atoms' entropy are left out. None is given where a barrier is too low for the theory, or from a molecule that the method binds by under 3kT. They haven't been checked against measurements, and aren't rates of growth or etching.", "tables": [{"of": "From the gas over the saddle. It's for a free site and an ideal gas at 1 Torr, and holds while adsorbed molecules mostly desorb again. None is given where they would mostly fill the site.", "rates": [{"celsius": 150, "log10_per_second": {"r²SCAN+rVV10": -18.9, "HSE06-D3(BJ)": -18.2, "rev-vdW-DF2": -21.0, "RPBE": -35.5, "ωB97M-V": -18.9}, "spread_in_decades": 2.8}, {"celsius": 250, "log10_per_second": {"r²SCAN+rVV10": -15.1, "HSE06-D3(BJ)": -14.6, "rev-vdW-DF2": -16.8, "RPBE": -28.6, "ωB97M-V": -15.1}, "spread_in_decades": 2.2}, {"celsius": 350, "log10_per_second": {"r²SCAN+rVV10": -12.5, "HSE06-D3(BJ)": -12.1, "rev-vdW-DF2": -14.0, "RPBE": -23.8, "ωB97M-V": -12.6}, "spread_in_decades": 1.9}]}, {"of": "From the adsorbed complex over the saddle. The molecule can desorb instead, so this doesn't rank gases by how readily they react.", "rates": [{"celsius": 150, "log10_per_second": {"r²SCAN+rVV10": -12.9, "HSE06-D3(BJ)": -13.2, "rev-vdW-DF2": -13.1, "RPBE": null, "ωB97M-V": -13.2}, "spread_in_decades": 0.3}, {"celsius": 250, "log10_per_second": {"r²SCAN+rVV10": -8.2, "HSE06-D3(BJ)": -8.4, "rev-vdW-DF2": -8.3, "RPBE": null, "ωB97M-V": -8.4}, "spread_in_decades": 0.2}, {"celsius": 350, "log10_per_second": {"r²SCAN+rVV10": -4.9, "HSE06-D3(BJ)": -5.1, "rev-vdW-DF2": -5.1, "RPBE": null, "ωB97M-V": -5.1}, "spread_in_decades": 0.2}]}, {"of": "Backwards from the path's end over the saddle. The molecule can desorb instead, so this doesn't rank gases by how readily they react.", "rates": [{"celsius": 150, "log10_per_second": {"r²SCAN+rVV10": null, "HSE06-D3(BJ)": 7.3, "rev-vdW-DF2": null, "RPBE": null, "ωB97M-V": null}}]}]}, "states": {"about": "All of these are r²SCAN+rVV10's, unless a key names another method. An atom's number is its place in the cell, and a bonded neighbour is any atom within about 1.3 times the sum of the covalent radii, which at a saddle can be a mere contact. Energies count from the surface before the step, with any arriving gas far away. An imaginary wavenumber is from DFT's curvature along a direction that the optimiser's model gave, so its size is a lower limit. Stiff vibrations are the harmonic ones above 1300 cm⁻¹, of the atoms around the reacting bonds alone. A slab's gap and edges are those of the whole thin slab at its k-points, surface states and underside included, so they aren't the material's own. Where a molecule has no bound empty level, its LUMO is a state of its box. The dipole is the whole cell's, and is positive where its positive end is on top.", "in_order": [{"state": "the surface before the step", "is": "a minimum", "lengths_Å": {"F98–La27": 2.37}, "bonded_neighbours_Å": {"La27": "9 F at 2.37 to 2.97", "F98": "La27 2.37, La7 2.42"}, "bader_charges_e": {"La27": 2.39, "F98": -0.79}, "gap_eV": {"r²SCAN+rVV10": 6.93, "HSE06-D3(BJ)": 9.03}, "band_edges_from_the_vacuum_eV": {"r²SCAN+rVV10": {"highest_filled": -8.97, "lowest_empty": -2.04}, "HSE06-D3(BJ)": {"highest_filled": -10.03, "lowest_empty": -1.0}}, "dipole_e_Å": 0.01}, {"state": "the arriving gas", "is": "a molecule of SiC₄H₁₂", "lengths_Å": {"Si109–C122": 1.87}, "bonded_neighbours_Å": {"Si109": "C118 1.87, C122 1.87, C110 1.87, C114 1.87", "C122": "H123 1.09, H125 1.09, H124 1.09, Si109 1.87"}, "bader_charges_e": {"Si109": 2.94, "C122": -0.72}, "homo_lumo_gap_eV": {"r²SCAN+rVV10": 7.08, "HSE06-D3(BJ)": 7.36}}, {"state": "the adsorbed complex", "is": "a minimum off the path, the lowest that was found with the gas whole, which may lie at another site", "energy_eV": -0.53, "lengths_Å": {"Si109–C122": 1.87, "H115–La15": 2.86, "H120–La5": 2.86}, "bonded_neighbours_Å": {"La5": "9 F at 2.39 to 2.88", "La15": "9 F at 2.39 to 2.88", "Si109": "C122 1.87, C110 1.88, C118 1.88, C114 1.88", "H115": "C114 1.09", "H120": "C118 1.09", "C122": "H123 1.09, H124 1.09, H125 1.09, Si109 1.87"}, "bader_charges_e": {"La5": 2.39, "La15": 2.38, "Si109": 2.93, "H115": -0.01, "H120": -0.01, "C122": -0.73, "sum over the atoms from the gas": 0.04}, "gap_eV": {"r²SCAN+rVV10": 5.5, "HSE06-D3(BJ)": 7.14}, "dipole_e_Å": 0.15}, {"state": "the path's start", "is": "a minimum", "energy_eV": -0.4, "lengths_Å": {"C122–La27": 3.37, "Si109–F98": 3.59, "Si109–C122": 1.88, "F98–La27": 2.39}}, {"state": "the saddle", "is": "a saddle", "energy_eV": 1.58, "lengths_Å": {"C122–La27": 2.58, "Si109–F98": 1.71, "Si109–C122": 2.71, "F98–La27": 2.63}, "angles_deg": {"Si109–C122–La27": 92, "F98–La27–C122": 67, "C122–Si109–F98": 78, "La27–F98–Si109": 122}, "imaginary_wavenumber_per_cm": 152, "bonded_neighbours_Å": {"La27": "9 F at 2.44 to 2.97, C122 2.58, H123 2.66", "F98": "Si109 1.71, La7 2.53, La27 2.63", "Si109": "F98 1.71, C114 1.86, C110 1.87, C118 1.89", "C122": "H125 1.09, H123 1.10, H124 1.10, La27 2.58"}, "bader_charges_e": {"La27": 2.31, "F98": -0.9, "Si109": 2.98, "C122": -0.51}, "gap_eV": {"r²SCAN+rVV10": 2.94, "HSE06-D3(BJ)": 4.52}, "dipole_e_Å": 0.1, "other_bonds_since_the_reactants": "La27–H123 formed"}, {"state": "the path's end", "is": "a minimum", "energy_eV": 1.31, "lengths_Å": {"C122–La27": 2.51, "Si109–F98": 1.67, "Si109–C122": 3.59, "F98–La27": 3.06}, "bonded_neighbours_Å": {"La27": "9 F at 2.41 to 3.06, C122 2.51", "F98": "Si109 1.67, La7 2.62, La27 3.06", "Si109": "F98 1.67, C114 1.84, C118 1.85, C110 1.86", "C122": "H123 1.10, H124 1.10, H125 1.10, La27 2.51"}, "bader_charges_e": {"La27": 2.27, "F98": -0.89, "Si109": 3.04, "C122": -0.45}, "gap_eV": {"r²SCAN+rVV10": 2.5, "HSE06-D3(BJ)": 4.09}, "dipole_e_Å": 0.27, "other_bonds_since_the_reactants": "La3–F94, La14–F96 and La15–F99 formed, and La27–F99 parted"}, {"state": "the surface after the step", "is": "a minimum", "lengths_Å": {"C122–La27": 2.76}, "stiff_vibrations_per_cm": [1410, 1448, 2908, 2959, 2982], "bonded_neighbours_Å": {"La27": "8 F at 2.39 to 2.86, H123 2.67, C122 2.76", "C122": "H125 1.10, H124 1.10, H123 1.11, La27 2.76, La7 2.83"}, "bader_charges_e": {"La27": 2.33, "C122": -0.48}, "gap_eV": {"r²SCAN+rVV10": 3.99, "HSE06-D3(BJ)": 5.57}, "band_edges_from_the_vacuum_eV": {"r²SCAN+rVV10": {"highest_filled": -6.07, "lowest_empty": -2.08}, "HSE06-D3(BJ)": {"highest_filled": -6.63, "lowest_empty": -1.05}}, "dipole_e_Å": -0.02, "other_bonds_since_the_reactants": "La7–C122 and La27–H123 formed"}, {"state": "the leaving gas", "is": "a molecule of SiC₃H₉F", "lengths_Å": {"Si109–F98": 1.61}, "bonded_neighbours_Å": {"F98": "Si109 1.61", "Si109": "F98 1.61, C118 1.86, C110 1.86, C114 1.86"}, "bader_charges_e": {"F98": -0.88, "Si109": 3.06}, "homo_lumo_gap_eV": {"r²SCAN+rVV10": 7.31, "HSE06-D3(BJ)": 7.63}}]}, "structures": {"about": "Positions in Å of the reacting groups and the atoms that hold them, with the vacuum along +z. The minima and saddles are r²SCAN+rVV10's. The slab is periodic in its plane, so two bonded atoms may be printed a cell apart.", "the path's start": "La7 6.13 -1.09 14.46; La27 4.05 2.30 14.49; F98 5.74 1.02 15.59; Si109 5.60 1.83 19.09; C110 7.10 2.88 19.49; H111 6.81 3.85 19.90; H112 7.74 2.39 20.23; H113 7.70 3.06 18.60; C114 4.54 1.59 20.61; H115 5.09 1.08 21.40; H116 4.20 2.55 21.01; H117 3.66 0.99 20.39; C118 6.16 0.15 18.47; H119 5.33 -0.41 18.04; H120 6.93 0.25 17.70; H121 6.58 -0.43 19.29; C122 4.58 2.74 17.79; H123 5.23 3.09 16.99; H124 3.80 2.08 17.39; H125 4.09 3.62 18.21", "the saddle": "La7 6.09 -1.24 14.41; La27 4.03 2.35 14.70; F98 5.68 0.73 15.95; Si109 5.76 0.67 17.66; C110 7.03 1.95 18.15; H111 6.92 2.23 19.20; H112 8.05 1.55 18.03; H113 6.94 2.86 17.57; C114 4.20 0.28 18.59; H115 4.34 -0.63 19.18; H116 3.86 1.09 19.24; H117 3.41 0.10 17.86; C118 6.68 -0.98 17.71; H119 6.03 -1.82 17.42; H120 7.60 -1.02 17.13; H121 6.97 -1.19 18.74; C122 4.22 2.86 17.22; H123 4.38 3.88 16.85; H124 3.13 2.73 17.32; H125 4.58 2.92 18.25", "the path's end": "La7 5.99 -1.24 14.44; La27 4.06 2.45 14.63; F98 5.69 0.51 16.36; Si109 6.31 0.22 17.89; C110 7.71 1.43 18.03; H111 8.06 1.50 19.06; H112 8.56 1.14 17.42; H113 7.38 2.44 17.75; C114 4.98 0.41 19.16; H115 5.33 -0.05 20.08; H116 4.72 1.45 19.35; H117 4.08 -0.12 18.85; C118 6.82 -1.56 17.82; H119 5.96 -2.19 17.61; H120 7.61 -1.78 17.10; H121 7.21 -1.86 18.79; C122 4.01 2.86 17.10; H123 3.47 3.81 17.24; H124 3.42 2.09 17.62; H125 4.96 2.98 17.63"}, "notes_on_the_results": {"doubts": ["What leaves is still bonded at the path's end (La7–F98), yet its leaving costs little or nothing. The surface's rearrangement afterwards probably hides that cost, so the desorption energy and the largest rise may be far too low.", "By the path's end, La14–F96 formed too. The equation doesn't show that, and the energies include it."]}, "run_times": ["search for a molecule's low forms with the learned potential OrbMol-v2, 2 runs (14 to 17 atoms): 22 to 34 s each on 8 vCPUs (AMD EPYC).", "search for the step's paths with the learned potential PET-MAD and D3(BJ) (125 atoms): 4,932 s on 16 vCPUs (AMD EPYC).", "r²SCAN+rVV10 relaxation, with the learned potential PET-MAD choosing the steps, 8 runs (108 to 125 atoms): 36 to 208 s each on 16 vCPUs (AMD EPYC, Intel Xeon).", "r²SCAN+rVV10 single point, with a search for lower electronic states, 11 runs (108 to 125 atoms): 63 to 179 s each on 16 vCPUs (AMD EPYC, Intel Xeon).", "r²SCAN+rVV10 relaxation of a molecule in the DFT code, with the learned potential PET-MAD choosing the steps, 3 runs (14 to 17 atoms): 24 to 54 s each on 8 vCPUs (AMD EPYC).", "r²SCAN+rVV10 single point of a molecule in the DFT code, with a search for lower electronic states, 5 runs (14 to 17 atoms): 28 to 65 s each on 8 vCPUs (AMD EPYC).", "r²SCAN+rVV10 search for saddles and their ends in the DFT code, with the learned potential PET-MAD choosing the steps (125 atoms): 1,901 s on 16 vCPUs (Intel Xeon).", "rev-vdW-DF2 single point of a molecule in the DFT code, with a search for lower electronic states, 4 runs (14 to 17 atoms): 20 to 83 s each on 8 vCPUs (AMD EPYC, Intel Xeon).", "RPBE single point of a molecule in the DFT code, with a search for lower electronic states, 4 runs (14 to 17 atoms): 11 to 54 s each on 8 vCPUs (AMD EPYC, Intel Xeon).", "HSE06-D3(BJ) single point of a molecule in the DFT code, with a search for lower electronic states, 3 runs (14 to 17 atoms): 30 to 55 s each on 8 vCPUs (AMD EPYC, Intel Xeon).", "ωB97M-V single point of a molecule in the DFT code, with a search for lower electronic states, 2 runs (14 to 17 atoms): 81 to 128 s each on 8 vCPUs (AMD EPYC).", "rev-vdW-DF2 single point, with a search for lower electronic states, 3 runs (108 to 111 atoms): 46 to 89 s each on 16 vCPUs (AMD EPYC).", "RPBE single point, with a search for lower electronic states, 3 runs (108 to 111 atoms): 44 to 66 s each on 16 vCPUs (AMD EPYC).", "HSE06-D3(BJ) single point, with a search for lower electronic states, 2 runs (108 to 111 atoms): 15 to 27 s each on one H200.", "ωB97M-V single point, with a search for lower electronic states, 3 runs (108 to 111 atoms): 28 to 39 s each on one H200.", "rev-vdW-DF2 single points on 4 structures in the DFT code, with a search for lower electronic states (125 atoms): 475 s on 16 vCPUs (AMD EPYC).", "RPBE single points on 4 structures in the DFT code, with a search for lower electronic states (125 atoms): 287 s on 16 vCPUs (AMD EPYC).", "HSE06-D3(BJ) single points on 4 structures in the DFT code, with a search for lower electronic states (125 atoms): 70 s on one H200.", "ωB97M-V single points on 4 structures in the DFT code, with a search for lower electronic states (125 atoms): 152 s on one H200.", "r²SCAN+rVV10 force constants by finite differences in the DFT code, 5 runs (108 to 125 atoms): 241 to 2,741 s each on 16 vCPUs (AMD EPYC, Intel Xeon).", "r²SCAN+rVV10 force constants by finite differences in the DFT code, 2 runs (14 to 17 atoms): 525 to 741 s each on 8 vCPUs (AMD EPYC, Intel Xeon).", "search for bound states with the learned potential PET-MAD and D3(BJ) (125 atoms): 587 s on 16 vCPUs (AMD EPYC).", "HSE06-D3(BJ) single point, with a search for lower electronic states (108 atoms): 15 s on one H100.", "search for low forms with the learned potential PET-MAD and D3(BJ) (111 atoms): 1,431 s on 16 vCPUs (AMD EPYC).", "r²SCAN+rVV10 relaxation of a molecule in the DFT code, with the learned potential OrbMol-v2 choosing the steps, 2 runs (14 to 17 atoms): 19 to 21 s each on 16 vCPUs (AMD EPYC).", "HSE06-D3(BJ) single point of a molecule in the DFT code, with a search for lower electronic states (17 atoms): 10 s on one H200.", "ωB97M-V single point of a molecule in the DFT code, with a search for lower electronic states, 2 runs (14 to 17 atoms): 18 s each on one H200.", "a run of the DFT code that needed more memory (14 atoms): 55 s on 8 vCPUs (AMD EPYC)."]}